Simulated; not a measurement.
{"formula": "CdCl2·H2O", "space_group": "Cmcm", "property": "relaxed structure and formation energy", "method": {"name": "r²SCAN+rVV10", "program": "dft", "known_error": "On molecular and organic crystals with hydrogen in our tests, none with a Hubbard U, it put 14 formation energies 0.1 eV per atom below their measured enthalpies, and made volumes 5% too small, on average. Its competing phases and elements may have used any of our builds. Put on one zero, their energies agreed within 0.13 meV per atom in nine of ten, but about one magnetic run in fifty ended in another state."}, "notes": ["A learned potential took the relaxation's first steps, and DFT finished it. No distortion of lower symmetry was looked for, except any that an order of spins or orbitals brings, so the crystal may be unstable against one.", "The hull is built from a list of measured and predicted phases of these elements, in the same method. Most of those were relaxed by a learned potential and then loosely by DFT, which in a few left the potential's cell as it was.", "The formation energy leaves out zero-point energy, which matters with so much hydrogen.", "The formation energy is relative to hcp Cd, O₂ molecules, H₂ molecules and Cl₂ molecules.", "Our list of phases has no other structure of this formula, so none was compared.", "The gap in r²SCAN+rVV10 is typically 20 to 30% too narrow, by our tests."], "caution": "Some of these results are doubtful; see the notes after them.", "values": {"formation_energy_eV_per_atom": -1.205, "energy_above_hull_meV_per_atom": 43, "cohesive_energy_eV_per_atom": 3.12, "band_gap_eV": 3.66, "gap_is_direct": false, "least_direct_gap_eV": 3.94, "density_g_per_cm3": 3.46, "volume_Å3_per_atom": 16.09, "magnetic_order": "none", "dimensions_of_bonding": 1, "is_polar": false, "nearest_neighbours_Å": {"O–H": 0.98, "H–Cl": 2.37, "Cd–O": 2.46}, "neighbours": {"Cd": "2 O at 2.46 Å and 4 Cl at 2.58 Å [CdO₂Cl₄ octahedron, angles 81 to 99°]", "O": "2 H at 0.98 Å (105° apart) and 2 Cd at 2.46 Å (Cd–O–Cd 83°)", "H": "1 O at 0.98 Å, facing 1 Cl at 2.37 Å (O–H···Cl 150°)", "Cl": "1 H at 2.37 Å (bonded to another atom) and 2 Cd at 2.58 Å (Cd–Cl–Cd 79°)"}, "shortest_distances_of_other_pairs_Å": {"Cd–Cd": 3.28}, "lowest_mixture_of_other_formulas": [{"formula": "CdCl2", "space_group": "R-3m", "share_of_atoms": 0.5, "formation_energy_eV_per_atom": -1.429, "structure_is_from": "the Materials Project"}, {"formula": "H2O", "space_group": "R-3", "share_of_atoms": 0.5, "formation_energy_eV_per_atom": -1.067, "structure_is_from": "the Materials Project"}], "energy_above_that_mixture_meV_per_atom": 43}, "measured": ["Measured on CdCl2(H2O) (Pnma): formation enthalpy -688.4 kJ/mol, or -1.189 eV/atom (298 K).", "Measured on CdCl2(H2O) (Pnma): formation enthalpy -164.13 kcal/mol (298 K)."], "structure": {"cell": {"a": 10.335, "b": 5.696, "c": 6.558}, "sites": [["Cd", "4a", 0, 0, 0], ["O", "4c", 0, 0.3226, 0.25], ["H", "8g", 0.075, 0.4275, 0.25], ["Cl", "8g", 0.1628, 0.8113, 0.25]], "relaxed_in": "r²SCAN+rVV10", "before_relaxation": {"source": "a calculated one from the Alexandria database", "space_group": "Cmcm", "cell": {"a": 8.92, "b": 8.526, "c": 6.877}, "sites": [["Cd", "4a", 0, 0, 0], ["O", "4c", 0, 0.2141, 0.25], ["H", "8g", 0.0898, 0.2827, 0.25], ["Cl", "8g", 0.1967, 0.8975, 0.25]]}}, "notes_on_the_results": {"notes": ["The crystal's relaxation moved far from the starting structure.", "Through its 2 O and 4 Cl, Cd shares faces with 2 Cd.", "The strongest bonds, judged by their lengths, form chains, and the shortest contact between those is H–Cl at 2.37 Å. Between atoms other than H it is O–Cl at 3.25 Å.", "No moments survive from a start with parallel spins.", "The band gap is indirect, from a point near k = (0, 0.62, 0) to Γ. The least direct gap lies at Γ. Here k is in the reciprocal axes of the conventional cell."]}, "run_times": {"relaxation_and_ground_state": ["The learned potential PET-MAD, first guess at the structure, which DFT may not use (12 atoms): 10 s on 4 vCPUs (AMD EPYC).", "r²SCAN+rVV10 single point (12 atoms, 36 k-points, spin-polarised): 12 s on 4 vCPUs (Intel Xeon).", "r²SCAN+rVV10 relaxation, 2 runs (12 atoms): 8 s (48 k-points, 2 steps) and 35 s (36 k-points, 17 steps) on 4 vCPUs (Intel Xeon).", "r²SCAN+rVV10 relaxation (12 atoms, 240 k-points, 2 steps): 15 s on 16 vCPUs (Intel Xeon).", "r²SCAN+rVV10 single point with band energies (12 atoms, 48 k-points, bands at 77 k-points): 3 s on 16 vCPUs (AMD EPYC).", "r²SCAN+rVV10 single point with band energies (12 atoms, 48 k-points, bands at 21 k-points): 11 s on 4 vCPUs (Intel Xeon).", "Together these used 9.9 vCPU-minutes."]}}